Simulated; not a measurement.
{"material": "amorphous Zn₇₈W₁₅In₇ oxide", "nominal_atomic_percent": {"In": 3.0, "O": 57.17, "W": 6.42, "Zn": 33.4}, "how_its_cells_were_made": "The learned potential PET-MAD-S 1.6 cooled 6 melts of about 101 atoms (starting temperature 2200 to 2300 K) at 49 to 51 K/ps, with its pressure corrected to DFT's, to 45% of their starting temperature, and then to 300 K in a few ps. VASP, in r²SCAN+rVV10 without spin, then relaxed each glass's atoms and volume at 0 K. Springs kept the hot anions from pairing. So fast a quench leaves more disorder than a real glass has, and the composition may really crystallise or unmix.", "cell": "Number 5 of 6. One cell's values scatter about the glass's.", "atoms_in_the_cell": {"In": 4, "O": 57, "W": 6, "Zn": 33}, "structure": {"method": "A learned potential's quench, last relaxed in r²SCAN+rVV10 by our DFT code.", "cubic_cell_side_angstrom": 10.837, "positions_angstrom": {"In": [[1.85, 8.21, 8.65], [1.53, 4.62, 9.58], [8.39, 0.53, 8.1], [9.66, 10.7, 4.91]], "O": [[6.83, 3.85, 1.93], [1.67, 2.63, 2.73], [1.27, 6.61, 9.92], [4.47, 2.74, 2.9], [10.28, 3.81, 3.35], [10.76, 4.22, 10.82], [6.71, 10.72, 9.38], [4.84, 5.99, 9.39], [5.32, 0.43, 3.86], [7.25, 7.73, 2.63], [6.97, 1.12, 6.63], [1.47, 3.1, 5.45], [5.06, 9.5, 6.57], [1.41, 9.24, 10.5], [9.34, 7.65, 9.89], [4.08, 1.77, 6.6], [8.92, 2.34, 0.66], [3.59, 0.74, 9.07], [8.97, 2.39, 8.79], [2.04, 9.82, 7.32], [9.1, 3.71, 6.14], [5.5, 9.03, 0.83], [8.06, 9.26, 7.32], [6.59, 7.92, 9.44], [2.56, 5.08, 3.36], [0.2, 4.68, 7.86], [8.74, 9.88, 0.96], [0.65, 0.89, 0.31], [6.09, 4.45, 7.34], [3.58, 7.0, 0.91], [3.17, 4.07, 8.42], [6.2, 6.31, 0.68], [0.41, 5.55, 4.88], [3.92, 8.49, 9.42], [10.05, 0.91, 6.55], [3.79, 0.65, 0.87], [10.79, 7.79, 7.39], [6.1, 3.11, 4.72], [9.93, 10.04, 8.86], [0.9, 7.84, 2.38], [0.3, 9.1, 4.91], [7.95, 1.8, 3.61], [3.01, 8.0, 4.4], [2.61, 6.85, 7.2], [8.73, 5.65, 1.58], [5.24, 5.7, 2.95], [10.16, 0.15, 2.97], [2.15, 10.37, 3.05], [5.84, 2.67, 9.57], [4.87, 6.31, 5.83], [3.18, 3.99, 0.39], [6.42, 1.13, 1.51], [8.36, 6.56, 7.51], [0.94, 1.96, 8.43], [8.1, 4.86, 9.63], [7.94, 9.74, 4.49], [7.62, 5.5, 4.13]], "W": [[1.56, 8.83, 3.7], [1.19, 3.98, 3.95], [9.18, 8.03, 8.13], [4.92, 7.57, 10.61], [6.33, 2.4, 2.83], [7.06, 6.02, 2.32]], "Zn": [[8.3, 9.29, 2.72], [1.67, 7.56, 0.66], [10.82, 2.83, 6.91], [7.64, 3.01, 10.19], [3.73, 10.74, 7.32], [7.3, 9.38, 10.69], [10.44, 10.0, 10.77], [9.62, 3.85, 1.57], [2.79, 2.24, 8.02], [0.88, 0.92, 2.21], [3.89, 8.01, 6.28], [7.84, 2.46, 5.51], [4.36, 1.94, 4.77], [0.57, 0.1, 7.81], [5.21, 0.9, 10.21], [3.85, 5.14, 1.73], [6.35, 10.48, 5.31], [10.49, 2.26, 10.1], [3.9, 6.18, 4.24], [4.14, 5.48, 7.48], [5.76, 2.52, 7.51], [6.15, 9.28, 8.11], [6.74, 5.85, 8.71], [2.38, 0.09, 10.44], [6.32, 5.0, 5.49], [9.03, 4.35, 8.0], [9.54, 5.81, 10.53], [4.59, 4.06, 9.87], [9.35, 5.05, 4.75], [4.95, 10.54, 2.1], [3.2, 2.36, 1.45], [8.74, 0.91, 1.85], [0.9, 6.04, 6.69]]}}, "density": {"method": "The volume that VASP's r²SCAN+rVV10 gave after the learned potential's quench.", "known_error": "It was 4% from the measured density (root mean square) in 45 oxide glasses and dense films.", "g_per_cm3": 6.04}, "thermal_conductivity": {"method": "Calculated by the harmonic theory of Allen and Feldman, in r²SCAN+rVV10 without spin, by our plane-wave PAW DFT code. That relaxed the cell's atoms again at its volume, to 0.003 eV/Å, and found its force constants by perturbation theory, at 500 eV and Γ. They were interpolated to 4×4×4 wavevectors, with the long-ranged forces of the Born charges. A mode's diffusivity sums its couplings to the others by the heat flux, and we gave that sum's delta function a Gaussian's standard deviation of 0.94 meV, which is four spacings of the lower half of the modes. The modes have Bose–Einstein statistics, and the structure is frozen at every temperature. Anharmonicity, the long free paths of sound waves, any electrons' heat and a film's interfaces are left out.", "known_error": "It usually reads low, and it failed its check on films. For about 55 bulk oxide glasses at room temperature, it gave a median 0.8 of the measured value, and 0.65 to 1.1 for eight in ten. About a quarter of those were measured as diffusivities, which we multiplied by our own heat capacities. For 19 oxide and nitride films the median was 0.8 too, but that range was 0.5 to 1.6, and it predicted the changes between one laboratory's films no better than assuming none. In–Zn and In–Ga–Zn oxides read 0.45 to 0.75, and no oxide of Hf or Zr could be checked. Other temperatures are nearly unchecked, and the cold values can be much lower still, as Si₃N₄'s was at 100 K.", "at_300_k_w_per_m_k": 0.661, "along_x_y_and_z_at_300_k_w_per_m_k": [0.698, 0.647, 0.639], "by_temperature_w_per_m_k": {"100 K": 0.391, "150 K": 0.502, "200 K": 0.575, "250 K": 0.626, "300 K": 0.661, "400 K": 0.704, "500 K": 0.728, "600 K": 0.742}}, "dielectric_response": {"method": "Perturbation theory in r²SCAN+rVV10 by our DFT code, on a shifted 2×2×2 mesh, with the ions' part from the harmonic modes at Γ. One soft mode can dominate that part in a cell.", "known_error": "These weren't themselves checked against measurements. In 356 oxide cells both constants were a median 2% above those of a method in VASP, whose static constant erred by about 25% against measured oxides. That one was 1.6 to 1.8 times too high for five of nine films with much La or Zr, and only 0.4 to 0.6 of the four highest measured constants, those of Nb₂O₅, SrTa₂O₆, LaLuO₃ and a bismuth borate.", "electronic_dielectric_constant": 4.16, "static_dielectric_constant": 15.5, "mean_born_charges_e": {"In": 3.2, "O": -2.08, "W": 5.72, "Zn": 2.16}}, "run_times": ["r²SCAN+rVV10 relaxation, perturbation theory with a field and Allen–Feldman sums in our DFT code (100 atoms): 653 s on 16 vCPUs (AMD EPYC)."]}